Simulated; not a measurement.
{"formula": "MgIn12Bi6", "space_group": "R-3m", "property": "electric field gradients and quadrupole couplings", "method": {"name": "r²SCAN+rVV10", "program": "dft", "known_error": "In our tests on 74 crystals, 83 quadrupole couplings of various elements lay typically 10% from the measured ones, and within 25% four times in five, though small ones can be far off."}, "notes": ["The gradients are for atoms at rest. Vzz is the tensor's principal value of largest size. A coupling is the size of eQVzz/h, for the isotope's tabulated quadrupole moment Q (Stone, IAEA, INDC(NDS)-0833, 2021, and for Bi arXiv:2503.19488). A site's number counts its element's sites in the structure's order. The gradients are calculated with harder PAW data than usual, which can change the gradients at elements other than Bi by about a tenth.", "Spin–orbit coupling is left out, which can move the gradients at and beside In and Bi. In our tests it moved some heavy elements' by next to nothing, and Bi's in Bi₂Se₃ by over half.", "At Mg, In1 and In2, a coarser mesh of k-points may change the gradient by up to a quarter, or by 0.04 × 10²¹ V/m² where it is small."], "caution": "Some of these results are doubtful; see the notes after them.", "values": {"sites": {"Mg": {"Vzz_1e21_V_per_m2": 1.47, "asymmetry": 0.0, "isotope": "25Mg", "quadrupole_coupling_size_MHz": 7.08, "highest_NQR_line_MHz": 2.12}, "In1": {"Vzz_1e21_V_per_m2": -5.88, "asymmetry": 1.0, "isotope": "115In", "quadrupole_coupling_size_MHz": 110, "highest_NQR_line_MHz": 16.7}, "In2": {"Vzz_1e21_V_per_m2": -6.42, "asymmetry": 0.29, "isotope": "115In", "quadrupole_coupling_size_MHz": 120, "highest_NQR_line_MHz": 19.8}, "Bi": {"Vzz_1e21_V_per_m2": -37.0, "asymmetry": 0.32, "Vzz_axis": "at right angles to c", "isotope": "209Bi", "quadrupole_coupling_size_MHz": 378, "highest_NQR_line_MHz": 62.4}}}, "structure": {"cell": {"a": 9.359, "c": 21.388}, "sites": [["Mg", "3a", 0, 0, 0], ["In", "18h", 0.1096, 0.8904, 0.4077], ["In", "18h", 0.1132, 0.8868, 0.1464], ["Bi", "18h", 0.1546, 0.8454, 0.7153]], "relaxed_in": "r²SCAN+rVV10", "starting_structure": "a calculated one from the Alexandria database"}, "ground_state": {"method": "r²SCAN+rVV10", "program": "dft", "energy_above_hull_meV_per_atom": 93, "magnetic_order": "none"}, "notes_on_the_results": {"notes": ["By Löwdin's projections, Bi's p orbital along the axis of Vzz holds 1.21 electrons, and the two across it 0.98 each on average. These counts move charge from anions to cations, so they compare only between sites with like neighbours, and to about 0.03 electron. In our tests such counts followed large changes of a gradient, but not always those of about 10%.", "Where the asymmetry is near 1, Vzz's sign and axis say little."]}, "run_times": {"this_property": ["r²SCAN+rVV10 single point with electric field gradients, 2 runs (19 atoms, 800 eV cutoff): 95 s (243 k-points) and 1.9 min (7×7×7 k-mesh) on 16 vCPUs (Intel Xeon).", "r²SCAN+rVV10 single point (19 atoms, 175 k-points): 34 s on 16 vCPUs (Intel Xeon).", "Together these used 66 vCPU-minutes."]}}